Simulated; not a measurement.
{"step": "HN(CH3)2* → N(CH3)2* + H*", "face": "Ru(0001)", "about": "Part of a network of reactions for the thermal atomic layer deposition of Ru on itself. The slab was cut from the crystal at rev-vdW-DF2's lattice (a = 2.711, c = 4.276 Å), and is 6.4 Å thick, with its lowest 50% of atoms held. In rev-vdW-DF2's tests of this slab with Cl, CO and an adatom, a finer k-mesh than the energies' moved an energy of adsorption by up to 0.01 eV (0.5%), a wider cell (where the site was the same) by 0.01 eV (0.6%), and more held layers by 0.07 eV (3.3%), where the percentages are of those energies' mean size.", "method": "Plane-wave PAW DFT in our DFT code. rev-vdW-DF2 made the structures and vibrations, from starts that learned potentials proposed, and r²SCAN+rVV10, optB88-vdW and RPBE are single points on those structures. optB88-vdW is close kin to rev-vdW-DF2, so their agreement shows little, and RPBE has no dispersion, so it binds large fragments too weakly. A star marks what is adsorbed. Each fragment is alone in its cell on a clean face, where a film that grows is crowded and rough. Energies are electronic, with no zero-point energy unless they say so. The slab is Ru64, with its lowest 32 atoms held, in a cell of 1.02 nm² by 22.5 Å, with a dipole correction. Its k-mesh is 2×2 shifted for structures and 3×3 shifted for energies, which are extrapolated from a Gaussian smearing of 0.2 eV. Each energy had a search for lower electronic states. rev-vdW-DF2's also tested for a magnet, and the other methods have spin only where it found one. Wavenumbers are with the slab held still, so by the reduced mass the stretch of a bond to one of its atoms is too low, by up to about half where that atom is much the lighter. Reactants and products are each at their lowest found, and apart, from runs that aren't among those timed here. Free molecules and solids were relaxed in rev-vdW-DF2 too, in cells and meshes of their own, and each method has one cutoff for them and the slab. Atoms count as bonded within 1.22 times the sum of their covalent radii plus 0.1 Å, and hollows of different stacking aren't told apart.", "search": "The learned potential PET-MAD began 18 scans and 40 guesses with the bonds half made, and refined the lowest, which it also tried at 24 other places. Another learned potential climbed from 32 copies of the lowest tops. DFT tried 3 of the lowest paths, and a lower one may exist. Moves between sites and conformers are taken to be faster than the step. One calculator jumped between all these structures, which is the likely cause of any warning on its trajectory's energy.", "known_errors": ["Against 15 barriers of small molecules on Ru, Rh, Ir and NiAl, derived from measurements (three are those of functionals that match molecular beams, one of them RPBE), the mean absolute error was 0.41 eV (46% of the mean size) in rev-vdW-DF2, 0.50 (55%) in r²SCAN+rVV10, 0.35 (39%) in optB88-vdW and 0.16 (18%) in RPBE. On average rev-vdW-DF2 put the 7 from the gas 0.56 eV (77%) too low, the 5 splittings on the surface 0.29 eV (31%) too low and the 3 recombinations 0.28 eV (22%) too high. In rev-vdW-DF2, 29 differences between them of over 0.2 eV (0.87 on average) were 58% off, and 86% had the right sign. So rev-vdW-DF2 missed our pass mark (0.2 eV and 25%, with differences under 50% off and 85% right in sign). RPBE met it. Trends between faces are barely tested. No measured case had a halogen, a precursor or a large ligand, or was on Mo or a silicide.", "A random 162 steps were searched again on PET-MAD alone, about three times as hard and from another seed. In rev-vdW-DF2 its top was over 0.1 eV lower (about 14% of a typical barrier) in 24, and that much higher in 11. Only 10 of the lower ones were converged saddles that lead to the products, and those were at most 0.5 eV lower.", "As a test of the program alone, VASP made r²SCAN+rVV10 single points on the same structures for 1099 steps of smaller fragments without spin. Its barriers differed from our DFT code's by a mean 0.004 eV (0.6% of their mean size), and by at most 0.03."], "outcome": "The top is a saddle that was converged on DFT's forces, with a negative curvature along its mode. DFT relaxations from its two sides gave the structures before and after it. Those could stop at 0.05 eV/Å, so either may be a shelf and no true minimum.", "top_above_the_reactants_eV": {"rev-vdW-DF2": 1.11, "r²SCAN+rVV10": 1.2, "optB88-vdW": 1.17, "RPBE": 1.21, "range": "0.10 eV, 9% of their mean size (0.09 eV without RPBE)"}, "top_above_the_free_molecule_eV": {"rev-vdW-DF2": -0.3, "r²SCAN+rVV10": -0.41, "optB88-vdW": -0.26, "RPBE": 0.77, "range": "1.18 eV, 271% of their mean size (0.15 eV without RPBE)", "signs": "differ, but only by RPBE's"}, "reaction_energy_eV": {"rev-vdW-DF2": -0.22, "r²SCAN+rVV10": -0.29, "optB88-vdW": -0.13, "RPBE": 0.05, "range": "0.34 eV, 197% of their mean size (0.16 eV without RPBE)", "signs": "differ, but only by RPBE's"}, "rates": {"about": "By transition-state theory, at kT/h over the highest in free energy of the top and the two sides, with no tunnelling, diffusion or count of equivalent paths. Where two fragments meet, a constant is per site, and is to be multiplied by both coverages. The adsorbate's atoms vibrate harmonically on a rigid slab, with imaginary modes and those under 50 cm⁻¹ raised to that, which understates the entropy of what is loosely bound.", "°C": [200, 300, 400], "forward": {"rev-vdW-DF2_zero_point_change_to_the_top_eV": -0.29, "rev-vdW-DF2_prefactor_over_the_top_at_300_°C_per_s": "1.1e+13", "log10_rate_constant_per_s": {"rev-vdW-DF2": [4.2, 5.8, 7.0], "r²SCAN+rVV10": [3.2, 5.0, 6.3], "optB88-vdW": [3.5, 5.3, 6.5], "RPBE": [3.2, 5.0, 6.3], "range": [1.0, 0.8, 0.7], "range_without_RPBE": [1.0, 0.8, 0.7]}}, "backward": {"rev-vdW-DF2_zero_point_change_to_the_top_eV": -0.08, "rev-vdW-DF2_prefactor_over_the_top_at_300_°C_per_s": "6.0e+13", "log10_rate_constant_per_s": {"rev-vdW-DF2": [0.3, 2.7, 4.5], "r²SCAN+rVV10": [-1.4, 1.4, 3.3], "optB88-vdW": [0.6, 3.0, 4.7], "RPBE": [2.1, 4.2, 5.7], "range": [3.5, 2.8, 2.4], "range_without_RPBE": [2.0, 1.6, 1.4]}}, "from_the_gas": {"about": "Of an ideal gas that is trapped at every collision, and then either leaves or takes this step, on 15 sites a nm².", "collisions_per_site_and_s_at_10_Pa": [12000.0, 11000.0, 10000.0], "log10_chance_per_collision": {"rev-vdW-DF2": [0.0, -0.1, -0.3], "r²SCAN+rVV10": [0.0, 0.0, -0.1], "optB88-vdW": [0.0, -0.2, -0.4], "RPBE": [-10.0, -8.8, -7.9], "range": [10.0, 8.8, 7.8], "range_without_RPBE": [0.0, 0.2, 0.3]}}}, "in_rev-vdW-DF2": {"apart": {"HN(CH3)2*": "N to 1 Ru", "N(CH3)2*": "N to 2 Ru", "H*": "H to 3 Ru"}, "along_the_path": {"before": {"eV_against_the_top_on_the_structures_mesh": -1.11, "parting_N5–H6_Å": 1.03, "bonded": "N to 1 Ru"}, "top": {"eV_against_the_top_on_the_structures_mesh": 0.0, "parting_N5–H6_Å": 1.58, "bonded": "N to 1 Ru; H to 2 Ru"}, "after": {"eV_against_the_top_on_the_structures_mesh": -0.82, "parting_N5–H6_Å": 3.37, "bonded": "N to 1 Ru; H to 3 Ru"}}, "at_the_top": {"bonds_to_the_slab_Å": {"N5–Ru(s)": [2.06], "H6–Ru(s)": [2.0, 2.0]}, "own_bonds_Å": {"C1–N5": 1.45, "N5–C7": 1.45}, "bader_charge_e": -0.22, "bader_charges_e": {"C1": 0.33, "N5": -0.94, "C7": 0.33}, "work_function_eV": {"clean": 5.3, "with_it": 4.56}, "d_band_centre_of_the_bonded_atoms_when_clean_eV": -1.46, "largest_move_of_a_slab_atom_Å": 0.07, "wavenumbers_cm-1": "1176i 64 74 96 186 215 263 271 290 490 684 782 900 1007 1050 1078 1145 1179 1362 1377 1383 1404 1410 1425 2827 2831 2901 2903 2931 2934", "structure_Å": "C1 0.00 0.00 2.90; H2 -0.57 0.27 3.81; H3 0.18 0.93 2.32; H4 0.98 -0.40 3.21; N5 -0.73 -0.97 2.10; H6 -1.92 -0.28 1.32; C7 -1.20 -2.09 2.90; H8 -1.91 -2.71 2.32; H9 -0.36 -2.73 3.21; H10 -1.73 -1.73 3.81; Ru(s) -0.41 -1.15 0.07; Ru(s) -3.18 -1.12 0.02; Ru(s) -1.82 1.23 0.02"}}, "notes": ["No barrier was sought between the gas and its adsorbed state."], "run_times": ["a search for a fragment's poses with the learned potential PET-MAD (74 atoms): 443 s on 16 vCPUs (AMD EPYC).", "a search for a step's saddles with the learned potential PET-MAD (74 atoms): 964 s on 16 vCPUs (AMD EPYC).", "rev-vdW-DF2 search for a saddle and its ends in our DFT code, with the learned potential PET-MAD choosing the steps, 2 runs (74 atoms): 453 to 760 s each on 16 vCPUs (AMD EPYC).", "rev-vdW-DF2 relaxation of a slab in our DFT code (64 atoms): 29 s on 16 vCPUs (AMD EPYC).", "rev-vdW-DF2 single point on a slab in our DFT code, with a search for lower electronic states, 3 runs (64 to 74 atoms): 16 to 310 s each on 16 vCPUs (AMD EPYC).", "r²SCAN+rVV10 single point on a slab in our DFT code, with a search for lower electronic states, 2 runs (64 to 74 atoms): 130 to 146 s each on 16 vCPUs (AMD EPYC).", "optB88-vdW single point on a slab in our DFT code, with a search for lower electronic states, 2 runs (64 to 74 atoms): 32 to 71 s each on 16 vCPUs (AMD EPYC).", "RPBE single point on a slab in our DFT code, with a search for lower electronic states, 2 runs (64 to 74 atoms): 24 to 50 s each on 16 vCPUs (AMD EPYC).", "searches for saddles and their ends with a learned potential, and not DFT (74 atoms): 17 s on one shared H100.", "rev-vdW-DF2 force constants of an adsorbate by finite differences in our DFT code, 2 runs (74 atoms): 402 to 552 s each on 16 vCPUs (AMD EPYC)."]}